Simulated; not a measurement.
{"material": "amorphous In₄₅Sn₃₇Ga₁₈ oxide", "family": "amorphous oxide semiconductors", "design": {"base": "In", "second": "Sn", "second_percent": 37, "third": "Ga", "third_percent": 18, "fourth": null, "fourth_percent": 0}, "nominal_atomic_percent": {"Ga": 6.7, "In": 16.76, "O": 62.76, "Sn": 13.78}, "method": "One cell of this glass, which learned potentials quenched from the melt and DFT then relaxed. One cell's values scatter about the glass's. Springs kept the hot anions from pairing. So fast a quench leaves more disorder than a real glass has, and the composition may really crystallise or unmix. VASP then calculated the cells in r²SCAN+rVV10 at one k-point, without spin. A cell counts as relaxed if no force is over 0.15 eV/Å. A learned potential proposes how the ions follow a strain or a field, and directions in which it slides are pinned. That can leave one cell's modulus a fifth too high. The moduli are Voigt's averages, an upper bound. Neighbours are counted within 1.32 times the cation's usual distance to its three nearest anions, and their means are over the cations. The mean bond length averages each kind of bond's median. The formation energy is from the elements' crystals and molecules, whose runs had their own cutoff and k-meshes, with no correction. The electrons' responses are plain r²SCAN's. The spectrum is of independent electrons on a finer mesh, with the empty bands raised by HSE06's shift. Tauc's line is fitted where α is 30,000 to 200,000 per cm, and no gap is given where it ends well below the cells' lowest transitions. The index is at 633 nm, from ε∞ in a finite field, with that spectrum's dispersion.", "check_against_measurements": {"summary": "Against measurements on dense films and bulk glasses of oxides and oxynitrides, this method's mean error, and its root-mean-square error in a change, were: density 1% low and 5% (45 cases); Young's modulus 18% low and 21% (29 cases); index 1% high and 3% (34 cases); dielectric constant κ 3% low and 37% (76 cases); Tauc gap 13% low and 23% (31 cases, and 1 with no value). Over amorphous materials of all sorts, they were 1% high and 2% for 50 bond lengths, and 1% high and 13% for 53 coordination numbers. No formation energy or thermal conductivity was compared.", "properties": {"density": {"bar": "met", "least_change_taken_as_resolved": "12%"}, "Young's modulus": {"bar": "missed, with an error in a change of 21% (23% among films), against a bar of 11% and 64% for predicting no change", "least_change_taken_as_resolved": "26%"}, "refractive index": {"bar": "missed, with an error in a change of 4.1% among films, against a bar of 3.5% and 19% for predicting no change", "least_change_taken_as_resolved": "7%"}, "dielectric constant κ": {"bar": "missed, with an error in a change of 37% (45% among films), against a bar of 15% and 90% for predicting no change", "least_change_taken_as_resolved": "57%"}, "mean bond length": {"bar": "missed, with an error in a change of 2.7% among films, against a bar of 2% and 22% for predicting no change", "least_change_taken_as_resolved": "4%"}, "mean coordination number": {"bar": "missed, with an error in a change of 13% (15% among films), against a bar of 10% and 69% for predicting no change", "least_change_taken_as_resolved": "17%"}}}, "atoms_in_the_cell": {"Ga": 7, "In": 17, "O": 64, "Sn": 14}, "density_g_per_cm3": 6.409, "youngs_modulus_gpa": 107.843, "mean_coordination": 5.526, "mean_bond_length_angstrom": 2.085, "formation_energy_ev_per_atom": -1.802, "bulk_modulus_gpa": 102.956, "shear_modulus_gpa": 40.683, "failures": [], "structure_from_the_learned_potential": {"cubic_cell_side_angstrom": 11.001, "positions_angstrom": {"Ga": [[9.957, 6.362, 2.713], [3.065, 6.819, 9.363], [0.658, 9.262, 1.973], [2.01, 8.318, 7.022], [5.468, 4.149, 10.181], [3.434, 9.288, 0.417], [3.119, 2.392, 1.363]], "In": [[9.902, 3.667, 9.103], [5.082, 9.139, 7.495], [4.334, 1.702, 6.398], [4.452, 7.856, 4.196], [7.989, 5.893, 10.61], [7.535, 7.303, 6.474], [4.108, 5.333, 6.961], [10.43, 8.437, 4.922], [9.3, 2.293, 5.805], [6.902, 1.306, 8.351], [10.241, 10.224, 7.77], [10.969, 7.335, 9.763], [1.516, 3.242, 6.177], [6.457, 2.534, 3.952], [0.494, 3.227, 2.781], [10.591, 5.531, 5.966], [6.97, 10.231, 5.057]], "O": [[7.65, 8.179, 0.129], [7.738, 3.52, 5.266], [5.256, 9.546, 0.813], [3.484, 2.102, 8.606], [9.648, 8.766, 9.125], [5.233, 4.359, 3.535], [5.822, 0.067, 6.833], [5.781, 2.845, 7.392], [0.741, 7.87, 0.617], [8.308, 10.787, 8.22], [9.748, 5.807, 9.466], [2.304, 1.024, 3.85], [3.492, 10.898, 10.44], [3.413, 7.524, 0.029], [0.078, 7.856, 3.02], [8.701, 9.04, 5.953], [10.491, 10.458, 1.112], [8.276, 9.343, 2.997], [3.589, 3.577, 5.608], [0.747, 2.772, 9.699], [1.615, 7.949, 8.82], [0.049, 2.227, 4.546], [8.716, 5.713, 7.005], [3.169, 9.879, 7.639], [2.558, 3.716, 2.468], [4.156, 5.132, 9.147], [3.136, 6.441, 2.663], [9.775, 1.941, 1.939], [0.673, 7.233, 6.214], [5.588, 9.761, 3.343], [10.799, 10.355, 3.759], [3.547, 6.333, 5.217], [0.792, 9.67, 6.335], [5.085, 1.132, 4.509], [2.503, 9.718, 1.954], [2.168, 1.234, 6.614], [8.91, 3.999, 10.97], [6.899, 4.773, 9.117], [8.338, 6.174, 1.823], [9.436, 6.425, 4.472], [5.987, 7.15, 2.875], [7.392, 0.539, 1.309], [3.726, 7.385, 7.65], [6.171, 10.672, 9.587], [5.942, 8.455, 5.66], [1.38, 1.812, 1.228], [10.619, 3.703, 6.951], [2.12, 4.646, 7.658], [0.212, 5.213, 1.915], [6.708, 8.103, 8.321], [6.063, 5.692, 6.396], [7.287, 3.351, 2.25], [8.084, 0.885, 4.287], [1.182, 4.631, 4.581], [8.417, 2.734, 7.845], [0.704, 10.963, 9.354], [9.294, 1.49, 10.216], [10.423, 0.769, 6.483], [3.792, 3.36, 10.96], [3.212, 9.416, 4.725], [4.403, 1.156, 1.827], [6.302, 2.287, 10.477], [6.048, 5.361, 0.478], [1.791, 5.557, 10.34]], "Sn": [[9.18, 0.116, 2.67], [2.507, 0.396, 8.672], [1.86, 6.308, 1.213], [7.238, 4.292, 7.154], [0.065, 1.093, 10.948], [7.745, 9.33, 9.472], [3.22, 4.838, 3.969], [2.496, 3.785, 9.428], [8.133, 2.37, 0.672], [6.747, 8.725, 1.896], [3.807, 10.833, 3.421], [6.569, 5.275, 2.373], [5.497, 0.498, 0.26], [0.932, 0.374, 5.143]]}}, "structure_relaxed_by_dft": {"cubic_cell_side_angstrom": 10.992, "positions_angstrom": {"Ga": [[9.95, 6.355, 2.712], [3.084, 6.815, 9.35], [0.659, 9.268, 1.978], [2.031, 8.315, 7.005], [5.46, 4.144, 10.173], [3.421, 9.27, 0.416], [3.111, 2.38, 1.365]], "In": [[9.887, 3.671, 9.083], [5.096, 9.143, 7.506], [4.325, 1.701, 6.394], [4.464, 7.844, 4.212], [7.981, 5.894, 10.593], [7.546, 7.296, 6.48], [4.114, 5.327, 6.952], [10.44, 8.427, 4.913], [9.287, 2.29, 5.798], [6.895, 1.309, 8.35], [10.201, 10.181, 7.724], [10.977, 7.329, 9.751], [1.518, 3.24, 6.174], [6.439, 2.531, 3.943], [0.485, 3.218, 2.767], [10.58, 5.523, 5.97], [6.979, 10.228, 5.07]], "O": [[7.65, 8.185, 0.156], [7.721, 3.517, 5.255], [5.244, 9.539, 0.824], [3.462, 2.104, 8.6], [9.641, 8.747, 9.121], [5.218, 4.361, 3.533], [5.827, 0.079, 6.816], [5.754, 2.856, 7.402], [0.771, 7.882, 0.61], [8.292, 10.777, 8.225], [9.75, 5.803, 9.467], [2.3, 1.024, 3.838], [3.468, 10.895, 10.434], [3.441, 7.499, 0.037], [0.104, 7.833, 3.019], [8.727, 9.043, 5.974], [10.465, 10.447, 1.097], [8.286, 9.327, 3.008], [3.584, 3.576, 5.599], [0.74, 2.769, 9.699], [1.635, 7.956, 8.815], [0.04, 2.22, 4.53], [8.715, 5.695, 7.007], [3.187, 9.89, 7.627], [2.546, 3.72, 2.456], [4.151, 5.129, 9.134], [3.14, 6.442, 2.664], [9.752, 1.948, 1.941], [0.679, 7.218, 6.219], [5.601, 9.769, 3.356], [10.799, 10.346, 3.735], [3.529, 6.332, 5.22], [0.8, 9.661, 6.31], [5.056, 1.149, 4.502], [2.509, 9.721, 1.968], [2.161, 1.23, 6.606], [8.889, 3.996, 10.947], [6.888, 4.779, 9.103], [8.334, 6.148, 1.82], [9.42, 6.429, 4.475], [5.993, 7.15, 2.878], [7.384, 0.516, 1.295], [3.75, 7.39, 7.632], [6.138, 10.644, 9.567], [5.959, 8.451, 5.669], [1.369, 1.796, 1.22], [10.609, 3.685, 6.949], [2.109, 4.646, 7.653], [0.212, 5.205, 1.906], [6.717, 8.091, 8.331], [6.065, 5.696, 6.375], [7.255, 3.34, 2.234], [8.077, 0.89, 4.277], [1.168, 4.63, 4.575], [8.402, 2.725, 7.834], [0.683, 10.945, 9.328], [9.27, 1.48, 10.203], [10.406, 0.762, 6.471], [3.787, 3.351, 10.948], [3.222, 9.408, 4.742], [4.408, 1.155, 1.834], [6.292, 2.281, 10.461], [6.036, 5.36, 0.482], [1.783, 5.543, 10.333]], "Sn": [[9.169, 0.117, 2.662], [2.49, 0.394, 8.665], [1.864, 6.301, 1.212], [7.222, 4.286, 7.146], [0.057, 1.084, 10.918], [7.745, 9.323, 9.487], [3.206, 4.836, 3.965], [2.486, 3.781, 9.422], [8.12, 2.367, 0.668], [6.74, 8.739, 1.91], [3.807, 10.821, 3.425], [6.559, 5.273, 2.372], [5.482, 0.497, 0.253], [0.93, 0.377, 5.132]]}}, "run_times": ["melt and quench on the learned potential PET-MAD-S 1.6 (with VASP's single points, to correct its pressure), 6 runs (102 atoms): 2,499 to 8,858 s each on 16 vCPUs (AMD EPYC, Intel Xeon).", "r²SCAN+rVV10 relaxation in VASP, 6 runs (102 atoms): 757 to 3,748 s each on 16 vCPUs (AMD EPYC, Intel Xeon).", "r²SCAN response to a field in VASP, 4 runs (102 atoms): 2,678 to 4,846 s each on 16 vCPUs (AMD EPYC, Intel Xeon).", "r²SCAN+rVV10 force constants in VASP, 4 runs (102 atoms): 1,260 to 2,756 s each on 16 vCPUs (AMD EPYC, Intel Xeon).", "r²SCAN+rVV10 elastic constants in VASP, 6 runs (102 atoms): 2,512 to 5,038 s each on 16 vCPUs (AMD EPYC, Intel Xeon).", "HSE06 levels in VASP, 4 runs (102 atoms): 282 to 647 s each on 16 vCPUs (AMD EPYC).", "r²SCAN optical spectrum in VASP, 4 runs (102 atoms): 1,232 to 3,386 s each on 16 vCPUs (AMD EPYC, Intel Xeon)."]}